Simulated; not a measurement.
{"formula": "BaInGa2Sn", "space_group": "Imm2", "property": "electric field gradients and quadrupole couplings", "method": {"name": "r²SCAN", "program": "dft", "known_error": "In our tests on 74 crystals, 83 quadrupole couplings of various elements lay typically 10% from the measured ones, and within 25% four times in five, though small ones can be far off."}, "notes": ["The gradients are for atoms at rest. Vzz is the tensor's principal value of largest size. A coupling is the size of eQVzz/h, for the isotope's tabulated quadrupole moment Q (Stone, IAEA, INDC(NDS)-0833, 2021). A site's number counts its element's sites in the structure's order.", "Spin–orbit coupling is left out, which can move the gradients at and beside In and Sn. In our tests it moved some heavy elements' by next to nothing, and Bi's in Bi₂Se₃ by over half.", "The remaining notes are on the crystal's structure and ground state.", "r²SCAN puts grey tin, the reference for Sn, about 0.1 eV per atom too far below white tin, the metal (against the real difference in Mehl et al., arXiv:2010.07168). So a metal's formation energy can be about 0.1 eV too high for each Sn atom, as our fit to measured intermetallics also finds, with a wide scatter. That changes its energy above the hull only where elemental Sn is a competing phase."], "caution": "Some of these results are doubtful; see the notes after them.", "structure": {"cell": {"a": 4.956, "b": 4.988, "c": 10.906}, "sites": [["Ba", "2a", 0, 0, 0], ["In", "2b", 0, 0.5, 0.2566], ["Ga", "2a", 0, 0, 0.3634], ["Ga", "2b", 0, 0.5, 0.7545], ["Sn", "2a", 0, 0, 0.6135]], "relaxed_in": "r²SCAN", "starting_structure": "a calculated one from the Alexandria database"}, "values": {"sites": {"Ba": {"Vzz_1e21_V_per_m2": 2.07, "asymmetry": 0.3, "isotope": "137Ba", "quadrupole_coupling_size_MHz": 11.8, "highest_NQR_line_MHz": 6.0}, "In": {"Vzz_1e21_V_per_m2": 6.49, "asymmetry": 0.64, "isotope": "115In", "quadrupole_coupling_size_MHz": 121, "highest_NQR_line_MHz": 19.5}, "Ga1": {"Vzz_1e21_V_per_m2": -1.45, "asymmetry": 0.41, "Vzz_axis": "along b", "isotope": "69Ga", "quadrupole_coupling_size_MHz": 6.0, "highest_NQR_line_MHz": 3.08}, "Ga2": {"Vzz_1e21_V_per_m2": 4.6, "asymmetry": 0.96, "Vzz_axis": "along b", "isotope": "69Ga", "quadrupole_coupling_size_MHz": 19.0, "highest_NQR_line_MHz": 10.9}, "Sn": {"Vzz_1e21_V_per_m2": 1.96, "asymmetry": 0.87}}}, "ground_state": {"method": "r²SCAN", "program": "dft", "energy_above_hull_meV_per_atom": 37, "magnetic_order": "none"}, "notes_on_the_results": {"notes": ["By Löwdin's projections, Ga1's p orbital along the axis of Vzz holds 0.78 electrons, and the two across it 0.73 each on average; Ga2's p orbital along the axis of Vzz holds 0.56 electrons, and the two across it 0.67 each on average. These counts move charge from anions to cations, so they compare only between sites with like neighbours, and to about 0.03 electron. In our tests an imbalance of under 0.2 electron followed the gradient poorly.", "At Ba, In and Sn, a coarser mesh of k-points may change the gradient by up to a quarter, or by 0.04 × 10²¹ V/m² where it is small.", "Where the asymmetry is near 1, Vzz's sign and axis say little."]}, "run_times": {"this_property": ["r²SCAN single point with electric field gradients (5 atoms, 3,200 k-points): 27 s on 16 vCPUs (AMD EPYC).", "r²SCAN single point with electric field gradients (5 atoms, 1,600 k-points): 38 s on 4 vCPUs (AMD EPYC).", "r²SCAN single point (5 atoms, 600 k-points): 16 s on 4 vCPUs (AMD EPYC).", "Together these used 11 vCPU-minutes."]}}